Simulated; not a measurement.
{"formula": "BaLa2CdO5", "space_group": "I4/mcm", "property": "band gap", "method": {"name": "HSE06, without phonons or spin–orbit coupling, but for the values that name the coupling", "program": "dft", "known_error": "In our tests on crystals other than halides to which it gave 4 to 6 eV, HSE06 missed 14 measured band gaps by 0.4 eV on average, nearly always too narrow, and 28 edges of absorption by as much, either way."}, "notes": ["Coordinates of k are in the reciprocal axes of the conventional cell."], "structure": {"cell": {"a": 6.942, "c": 12.258}, "sites": [["Ba", "4a", 0, 0, 0.25], ["La", "8h", 0.1744, 0.6744, 0], ["Cd", "4b", 0, 0.5, 0.25], ["O", "4c", 0, 0, 0], ["O", "16l", 0.1546, 0.6546, 0.3726]], "relaxed_in": "r²SCAN", "starting_structure": "a calculated one from the Alexandria database"}, "values": {"band_gap_eV": 4.28, "gap_type": "indirect, but nearly direct", "valence_top_at": "Γ", "conduction_bottom_at": "zone-boundary point k = (0, 0, 1)", "least_direct_gap_eV": 4.31, "least_direct_gap_at": "Γ", "band_gap_with_spin_orbit_eV": 4.25}, "ground_state": {"method": "r²SCAN", "program": "dft", "energy_above_hull_meV_per_atom": 52, "band_gap_eV": 3.29, "magnetic_order": "none"}, "notes_on_the_results": {"notes": ["The gap with spin–orbit coupling is HSE06's, less the 0.03 eV that the coupling takes from the gap in r²SCAN on this structure."]}, "run_times": {"this_property": ["HSE06 single point with band energies (18 atoms, 16 k-points, bands at 2 k-points): 22 s on 16 vCPUs (Intel Xeon).", "r²SCAN+SOC single point with band energies (18 atoms, 32 k-points, with a search for the band edges over many further k-points): 31 s on 16 vCPUs (Intel Xeon).", "Together these used 14 vCPU-minutes.", "Of these, the runs added for a study of the band edges with spin–orbit coupling (methods run: r²SCAN+SOC) used 8.3 vCPU-minutes.", "A calculation may also rest on runs that weren't added for it."]}}